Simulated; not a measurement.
{"formula": "Cs2NbTe3", "space_group": "Cmcm", "property": "Bader charges", "method": {"name": "r²SCAN+rVV10, with Bader's analysis of the density", "program": "our DFT code", "known_error": "In our tests on over 100 crystals, our DFT code's and VASP's mean charges of an element differed by 0.01 e in the median, and by about 0.3 e at most, in perchlorates, where our DFT code's match a calculation with all the electrons."}, "notes": ["Sites are numbered by element in the order of the structure's list, and are given only where an element's atoms differ by 0.05 e or more.", "A Bader charge is not an oxidation state: in a salt it's usually smaller, and in an alloy it also counts how the atoms share the space.", "Our own script averages the atoms' charges, and gives any maximum of the density on a bond between two like atoms of a non-metal or metalloid to those atoms.", "The values leave out spin–orbit coupling.", "The remaining notes are on the crystal's structure and ground state.", "Without a U, the gap in r²SCAN+rVV10 of a compound with moments on an open d shell can be several times too narrow.", "r²SCAN+rVV10 can choose the wrong magnetic order, or give one to a crystal that really has none."], "caution": "The crystal's structure or ground state is in some doubt; see the notes after the results.", "values": {"mean_charges_e": {"Cs": 0.78, "Nb": 1.28, "Te": -0.95}, "charges_of_unlike_sites_e": {"Te1": -1.0, "Te2": -0.92}, "mean_basin_volumes_Å3": {"Cs": 41.4, "Nb": 18.2, "Te": 51.8}}, "structure": {"cell": {"a": 13.179, "b": 10.24, "c": 7.593}, "sites": [["Cs", "8g", 0.1543, 0.1746, 0.25], ["Nb", "4c", 0, 0.5915, 0.25], ["Te", "4c", 0, 0.8476, 0.25], ["Te", "8e", 0.362, 0, 0]], "relaxed_in": "r²SCAN+rVV10", "starting_structure": "a calculated one from the Open Quantum Materials Database"}, "ground_state": {"method": "r²SCAN+rVV10", "program": "our DFT code", "energy_above_hull_meV_per_atom": 57, "magnetic_order": "ferromagnetic", "kind_of_order_is_decided_in_this_method": false}, "notes_on_the_results": {"notes": ["The remaining notes are on the crystal's structure and ground state.", "The magnetic order is undecided, since the lowest states are too close to rank with confidence."]}, "run_times": {"this_property": ["Our DFT code, r²SCAN+rVV10 single point with Bader charges (12 atoms, 96 k-points, spin-polarised): 70 s on 16 vCPUs (Intel Xeon)."]}}